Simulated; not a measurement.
{"formula": "MnIrSb", "space_group": "F-43m", "property": "Mössbauer parameters", "of": {"nucleus": "121Sb"}, "method": {"name": "r²SCAN", "program": "dft", "known_error": "In our tests its isomer shifts missed 16 measured ones by 0.5 mm/s on average, and its quadrupole couplings missed 83 measured ones of various elements, three of them Sb's, by 10% in the median."}, "notes": ["The parameters are for atoms at rest. Velocities are for the γ ray of 37.13 keV.", "The hyperfine field rests on the calculated magnetic order, leaves out its orbital and dipolar parts, and isn't given as a value. At Sb in Pd₂MnSb it was 15% too large (Phys. Rev. C 13, OSTI 7362589).", "The isomer shift is against InSb, from the density at the nucleus by a straight line that is fitted to the measured shifts of 16 sites. In our tests that line put InSb itself at +0.47 mm/s, and not at zero. How well it ranks similar crystals hasn't been tested.", "The values leave out spin–orbit coupling.", "The remaining notes are on the crystal's structure and ground state.", "r²SCAN can give a metal moments that are too large, or that the real one lacks, and can choose the wrong order.", "r²SCAN's large moments on Mn made several metals' volumes over 5% too large in our tests."], "caution": "The crystal's structure or ground state is in some doubt; see the notes after the results.", "values": {"sites": {"Sb": {"isomer_shift_mm_per_s": 2.34, "quadrupole_coupling_mm_per_s": 0, "contact_hyperfine_field_T": null}}}, "structure": {"cell": {"a": 6.114}, "sites": [["Mn", "4a", 0, 0, 0], ["Ir", "4c", 0.25, 0.25, 0.25], ["Sb", "4b", 0.5, 0.5, 0.5]], "relaxed_in": "r²SCAN", "starting_structure": "a calculated one from the Materials Project"}, "ground_state": {"method": "r²SCAN", "program": "dft", "energy_above_hull_meV_per_atom": 38, "magnetic_order": "ferromagnetic", "kind_of_order_is_decided_in_this_method": false}, "notes_on_the_results": {"notes": ["At Sb the calculation gives a contact hyperfine field of +1.5 T, counted as positive along the crystal's net spin moment.", "By Löwdin's projections, Sb's valence shell holds 1.63 s and 3.59 p electrons. These counts move charge from anions to cations, so they compare only between sites with like neighbours, and to about 0.03 electron. In a few test crystals an s electron was worth about −19 mm/s of shift, and a p electron +1.", "The remaining notes are on the crystal's structure and ground state.", "The magnetic order is undecided, since the lowest states are too close to rank with confidence.", "A non-collinear magnetic order, of which none was calculated, is likely to be lower."]}, "run_times": {"this_property": ["r²SCAN single point with electric field gradients (3 atoms, 26×26×26 k-mesh, spin-polarised): 31 s on 16 vCPUs (AMD EPYC).", "r²SCAN single point with electric field gradients (3 atoms, 19×19×19 k-mesh, spin-polarised): 48 s on 4 vCPUs (AMD EPYC).", "r²SCAN single point (3 atoms, 16×16×16 k-mesh, spin-polarised): 39 s on 4 vCPUs (AMD EPYC).", "Together these used 14 vCPU-minutes."]}}